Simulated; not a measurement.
{"formula": "SrAl2O(BO3)2", "space_group": "R-3c", "property": "Seebeck coefficient against doping and temperature", "of": {"carriers": "holes"}, "method": {"name": "Boltzmann equation at a constant relaxation time, on r²SCAN's bands with spin–orbit coupling", "program": "The DFT code and BoltzTraP2 26.3.1", "known_error": "In our only tests with gaps over 1 eV in r²SCAN, on three oxides and TiCoSb, whose gaps reach 2.2 eV, it fell short of all 14 measured coefficients, typically by a third. Our checks add no k-points between the lines that a note describes, so a value can occasionally be off by several times what they show, above all where many bands cross near an edge, as in a supercell."}, "notes": ["Each mass is that of one parabolic band with as many holes and the same conductivity or Seebeck coefficient.", "The values without an axis are for grains of all orientations side by side.", "While one sign of carrier conducts, the coefficient depends on how the relaxation time changes with energy, and not on its length. The second set of values has scattering in proportion to the density of states, which in doped crystals missed measurements by more, nearly always falling short, and sometimes had the wrong sign.", "The highest power factor is sought among the dopings of 10¹⁷ to 10²¹ per cm³ that give the coefficient the carriers' own sign, and leave the Fermi level within 0.5 eV of the gap.", "Doping only moves the Fermi level in the static crystal's bands, which is crude at 10²¹ per cm³. Phonon drag and polarons are left out, and whether the crystal can be so doped or so heated isn't calculated.", "The remaining notes are on the crystal's structure and ground state.", "The gap in r²SCAN is typically 20 to 30% too narrow, by our tests."], "caution": "Some of these results are doubtful; see the notes after them.", "structure": {"cell": {"a": 4.915, "c": 47.997}, "sites": [["Sr", "6b", 0, 0, 0], ["Al", "12c", 0, 0, 0.215], ["B", "12c", 0, 0, 0.1327], ["O", "6a", 0, 0, 0.25], ["O", "36f", 0.0293, 0.4229, 0.0327]], "relaxed_in": "r²SCAN", "starting_structure": "a measured one from the Crystallography Open Database"}, "values": {"net_doping_per_cm3": [1e+18, 1e+19, 1e+20, 1e+21], "seebeck_coefficient_microvolt_per_K": {"300 K": [805, 606, 408, 212], "600 K": [846, 648, 450, 250], "900 K": [861, 662, 464, 263]}, "seebeck_coefficient_with_scattering_by_density_of_states_microvolt_per_K": {"300 K": [761, 563, 366, 184], "600 K": [848, 649, 451, 255], "900 K": [868, 670, 471, 272]}, "seebeck_coefficient_by_axis_microvolt_per_K": {"a": {"300 K": [831, 632, 434, 236], "600 K": [864, 666, 467, 267], "900 K": [874, 676, 477, 276]}, "c": {"300 K": [null, null, null, null], "600 K": [null, null, null, null], "900 K": [null, null, null, null]}}, "conductivity_over_relaxation_time_1e18_per_ohm_m_s": {"300 K": [0.0023, 0.023, 0.22, null], "600 K": [null, null, null, null], "900 K": [null, null, null, null]}, "conductivity_over_relaxation_time_by_axis_1e18_per_ohm_m_s": {"a": {"300 K": [0.0016, 0.016, 0.15, 1.5], "600 K": [0.0012, 0.011, 0.11, 1.1], "900 K": [0.00092, 0.0092, 0.091, 0.89]}, "c": {"300 K": [null, null, null, null], "600 K": [null, null, null, null], "900 K": [null, null, null, null]}}, "fermi_level_below_the_valence_band_top_eV": {"300 K": [-0.19, -0.13, -0.07, 0.0], "600 K": [-0.43, -0.31, -0.19, -0.07], "900 K": [-0.68, -0.5, -0.32, -0.14]}, "conductivity_mass_in_electron_masses": {"300 K": [12, 12, 13, null], "600 K": [null, null, null, null], "900 K": [null, null, null, null]}, "seebeck_mass_in_electron_masses": {"300 K": [11, 11, 11, 11], "600 K": [7.7, 7.7, 7.7, 7.3], "900 K": [5.7, 5.7, 5.7, 5.4]}, "highest_power_factor_over_relaxation_time_1e10_W_per_m_K2_s": {"300 K": null, "600 K": null, "900 K": null}, "doping_at_that_power_factor_per_cm3": {"300 K": null, "600 K": null, "900 K": null}, "seebeck_coefficient_at_that_power_factor_microvolt_per_K": {"300 K": null, "600 K": null, "900 K": null}, "gap_of_these_bands_eV": 5.3}, "ground_state": {"method": "r²SCAN", "program": "dft", "energy_above_hull_meV_per_atom": 22, "magnetic_order": "none"}, "notes_on_the_results": {"notes": ["The holes are so heavy that they may hop rather than move in bands, which the calculation assumes.", "The bands have a gap of 5.30 eV, against a gap of 5.31 eV without spin–orbit coupling.", "The sums count the calculated bands' states within 1.2 eV of the band edges, with BoltzTraP2's limit on the Fermi function's argument (fd._FD_XMAX) set to 60. For the second set, our script finds the mean squared velocity at each energy in bins of 0.005 meV, on up to eight randomly shifted k-meshes.", "BoltzTraP2 interpolated the bands from 287 k-points that symmetry leaves distinct, and misses further points near the edges by about 1 meV. The crystal's lattice planes lie up to 16.0 Å apart, so each k-point near a band edge was put on a line of 16 across the zone, at right angles to those planes. As a check, the sums were repeated with lines of half as many, and with a Fourier series that is smoother from one line to the next, each time with other random shifts. That changes the given tables of Seebeck coefficients and conductivities by 5% or less, with a coefficient's size taken as at least 86 μV/K and at most 500. Any that it changes by over 5%, or doesn't give, is null, as is an axis's coefficient wherever its conductivity is. So is any mass or power factor that rests on one, or itself changes by over 10%, or whose best doping isn't settled."]}, "run_times": {"this_property": ["r²SCAN+SOC single point with band energies, 5 runs (24 atoms, 49 k-points): from 10 s (bands at 3 k-points) to 3.9 min (bands at 221 k-points) on 16 vCPUs, summing to 5.4 min.", "BoltzTraP2, band interpolation and Boltzmann transport, 3 runs (24 atoms, 14 bands): from 25 s (159 irreducible k-points) to 28 s (287 irreducible k-points) on 4 vCPUs (AMD EPYC), summing to 78 s.", "Together these used 92 vCPU-minutes."]}}